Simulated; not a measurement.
{"material": "amorphous Sn₆₇W₁₉Ga₁₄ oxide", "family": "amorphous oxide semiconductors", "design": {"base": "Sn", "second": "Ga", "second_percent": 14, "third": "W", "third_percent": 19, "fourth": null, "fourth_percent": 0}, "nominal_atomic_percent": {"Ga": 4.49, "O": 67.95, "Sn": 21.47, "W": 6.09}, "method": "One cell of this glass, which learned potentials quenched from the melt and DFT then relaxed. One cell's values scatter about the glass's. Springs kept the hot anions from pairing. So fast a quench leaves more disorder than a real glass has, and the composition may really crystallise or unmix. VASP then calculated the cells in r²SCAN+rVV10 at one k-point, without spin. A cell counts as relaxed if no force is over 0.15 eV/Å. A learned potential proposes how the ions follow a strain or a field, and directions in which it slides are pinned. That can leave one cell's modulus a fifth too high. The moduli are Voigt's averages, an upper bound. Neighbours are counted within 1.32 times the cation's usual distance to its three nearest anions, and their means are over the cations. The mean bond length averages each kind of bond's median. The formation energy is from the elements' crystals and molecules, whose runs had their own cutoff and k-meshes, with no correction. The electrons' responses are plain r²SCAN's. ε∞ is from our DFT code, by perturbation theory on a 3×3×3 mesh, with the cells as VASP had relaxed them. The ions' part of κ is VASP's, with Born charges from a finite field at one k-point. The spectrum is VASP's, of independent electrons on a 3×3×3 mesh, with the empty bands raised by HSE06's shift. Tauc's line is fitted where α is 30,000 to 200,000 per cm, and no gap is given where it ends well below the cells' lowest transitions. The index is at 633 nm, from our DFT code's ε∞, with that spectrum's dispersion.", "check_against_measurements": {"summary": "Against measurements on dense films and bulk glasses of oxides and oxynitrides, this method's mean error, and its root-mean-square error in a change, were: density 1% low and 5% (45 cases); Young's modulus 18% low and 21% (29 cases); index 1% high and 3% (34 cases); dielectric constant κ 3% low and 37% (76 cases); Tauc gap 13% low and 23% (31 cases, and 1 with no value). Over amorphous materials of all sorts, they were 1% high and 2% for 50 bond lengths, and 1% high and 13% for 53 coordination numbers. No formation energy or thermal conductivity was compared. Those cases had ε∞ from VASP's finite field at one k-point, so the index and κ with our DFT code's ε∞ haven't been compared with measurements.", "properties": {"density": {"bar": "met", "least_change_taken_as_resolved": "12%"}, "Young's modulus": {"bar": "missed, with an error in a change of 21% (23% among films), against a bar of 11% and 64% for predicting no change", "least_change_taken_as_resolved": "26%"}, "refractive index": {"bar": "missed, with an error in a change of 4.1% among films, against a bar of 3.5% and 19% for predicting no change", "least_change_taken_as_resolved": "7%"}, "dielectric constant κ": {"bar": "missed, with an error in a change of 37% (45% among films), against a bar of 15% and 90% for predicting no change", "least_change_taken_as_resolved": "57%"}, "mean bond length": {"bar": "missed, with an error in a change of 2.7% among films, against a bar of 2% and 22% for predicting no change", "least_change_taken_as_resolved": "4%"}, "mean coordination number": {"bar": "missed, with an error in a change of 13% (15% among films), against a bar of 10% and 69% for predicting no change", "least_change_taken_as_resolved": "17%"}}}, "atoms_in_the_cell": {"Ga": 4, "O": 66, "Sn": 21, "W": 6}, "density_g_per_cm3": 6.449, "youngs_modulus_gpa": 108.64, "mean_coordination": 5.645, "mean_bond_length_angstrom": 2.005, "formation_energy_ev_per_atom": -1.88, "static_dielectric_constant": 14.565, "refractive_index": 2.067, "tauc_gap_ev": 3.409, "bulk_modulus_gpa": 89.248, "shear_modulus_gpa": 41.877, "electronic_dielectric_constant": 4.09, "hse06_gap_between_levels_at_gamma_ev": 3.042, "failures": [], "structure_from_the_learned_potential": {"cubic_cell_side_angstrom": 10.882, "positions_angstrom": {"Ga": [[0.481, 10.47, 9.292], [10.608, 10.804, 1.209], [2.729, 6.287, 10.233], [10.767, 7.968, 7.952]], "O": [[5.455, 3.884, 8.012], [4.581, 8.703, 1.655], [4.482, 2.924, 1.072], [9.53, 3.677, 3.499], [7.304, 2.874, 5.452], [10.599, 0.903, 2.795], [3.284, 4.944, 5.973], [9.952, 6.921, 3.225], [1.493, 3.533, 7.665], [7.807, 0.61, 4.004], [8.987, 2.596, 1.248], [2.169, 2.67, 2.854], [2.573, 6.904, 1.065], [3.003, 2.443, 9.934], [10.257, 1.748, 5.788], [6.952, 5.24, 3.111], [2.607, 10.839, 2.363], [5.078, 0.444, 4.118], [0.176, 9.837, 4.77], [3.16, 9.194, 5.564], [1.462, 6.953, 7.514], [5.79, 5.556, 5.682], [7.508, 9.51, 8.405], [1.122, 10.125, 0.181], [7.978, 4.337, 7.961], [5.538, 1.7, 9.027], [5.653, 1.391, 6.269], [8.633, 5.522, 0.912], [1.13, 9.486, 7.801], [5.539, 8.796, 10.108], [7.046, 7.731, 2.334], [10.76, 7.159, 0.717], [1.46, 3.437, 5.163], [9.369, 7.77, 6.784], [5.409, 6.218, 0.508], [10.099, 9.079, 9.301], [7.772, 7.93, 10.845], [8.651, 10.194, 6.086], [6.901, 3.463, 10.707], [9.789, 6.296, 8.829], [0.996, 2.015, 0.635], [3.04, 5.229, 3.127], [7.111, 0.272, 10.635], [6.568, 2.569, 2.727], [4.595, 3.096, 4.326], [4.436, 7.45, 7.426], [8.287, 1.635, 8.334], [3.962, 5.231, 9.349], [7.168, 6.963, 7.559], [8.221, 5.65, 5.501], [10.061, 3.513, 9.884], [0.825, 1.234, 8.511], [0.459, 4.749, 1.646], [1.317, 5.078, 9.945], [9.258, 9.55, 1.36], [1.694, 8.513, 2.741], [5.992, 9.533, 6.279], [4.842, 7.178, 3.807], [9.794, 0.5, 10.435], [7.347, 7.914, 4.982], [4.024, 10.31, 8.017], [3.756, 10.815, 0.083], [10.304, 5.071, 6.489], [0.934, 5.915, 4.497], [2.539, 0.838, 5.539], [2.751, 8.124, 9.785]], "Sn": [[3.011, 1.588, 1.095], [6.828, 2.551, 7.421], [1.389, 5.225, 6.479], [8.447, 9.71, 10.218], [10.869, 2.876, 2.226], [4.389, 10.764, 6.014], [8.955, 7.535, 1.624], [4.846, 3.396, 10.013], [1.166, 6.544, 2.482], [7.564, 3.99, 1.709], [8.441, 2.083, 10.234], [1.997, 10.007, 4.116], [5.28, 10.727, 9.648], [2.899, 8.565, 7.767], [4.674, 5.557, 7.346], [10.331, 5.414, 10.659], [1.143, 1.861, 6.557], [1.139, 3.0, 9.598], [9.671, 0.312, 4.624], [2.721, 9.069, 0.923], [9.862, 5.339, 4.474]], "W": [[8.602, 5.864, 7.356], [7.605, 8.891, 6.683], [6.402, 1.73, 4.298], [3.004, 3.792, 4.108], [5.905, 7.84, 0.783], [6.343, 6.536, 4.28]]}}, "structure_relaxed_by_dft": {"cubic_cell_side_angstrom": 10.828, "positions_angstrom": {"Ga": [[0.463, 10.429, 9.247], [10.573, 10.779, 1.214], [2.733, 6.267, 10.164], [10.701, 7.935, 7.912]], "O": [[5.427, 3.838, 7.933], [4.565, 8.671, 1.706], [4.483, 2.917, 1.063], [9.459, 3.703, 3.451], [7.293, 2.819, 5.388], [10.556, 0.903, 2.825], [3.289, 4.888, 5.931], [9.917, 6.918, 3.229], [1.515, 3.527, 7.626], [7.729, 0.505, 3.979], [8.99, 2.582, 1.236], [2.158, 2.672, 2.849], [2.602, 6.872, 1.056], [3.013, 2.433, 9.872], [10.161, 1.745, 5.757], [6.844, 5.182, 3.087], [2.59, 10.803, 2.352], [5.015, 0.412, 4.07], [0.144, 9.754, 4.752], [3.111, 9.139, 5.531], [1.451, 6.921, 7.463], [5.782, 5.519, 5.633], [7.335, 9.497, 8.419], [1.127, 10.079, 0.172], [7.934, 4.287, 7.926], [5.537, 1.677, 8.972], [5.607, 1.388, 6.207], [8.608, 5.502, 0.925], [1.093, 9.461, 7.733], [5.439, 8.689, 10.078], [7.022, 7.673, 2.364], [10.731, 7.138, 0.709], [1.415, 3.425, 5.111], [9.287, 7.726, 6.759], [5.375, 6.146, 0.558], [10.019, 9.026, 9.262], [7.717, 7.897, 10.813], [8.603, 10.158, 6.149], [6.89, 3.472, 10.647], [9.736, 6.262, 8.79], [0.994, 1.992, 0.632], [3.088, 5.216, 3.086], [7.065, 0.279, 10.636], [6.562, 2.491, 2.658], [4.598, 3.059, 4.273], [4.396, 7.42, 7.355], [8.275, 1.595, 8.276], [3.978, 5.219, 9.291], [7.093, 6.908, 7.555], [8.181, 5.637, 5.468], [10.02, 3.501, 9.81], [0.817, 1.241, 8.452], [0.488, 4.734, 1.64], [1.326, 5.054, 9.885], [9.221, 9.517, 1.381], [1.678, 8.486, 2.713], [5.924, 9.485, 6.244], [4.799, 7.2, 3.837], [9.754, 0.505, 10.374], [7.327, 7.906, 4.978], [3.992, 10.27, 7.973], [3.771, 10.76, 0.077], [10.256, 5.048, 6.464], [0.97, 5.912, 4.48], [2.497, 0.841, 5.495], [2.698, 8.101, 9.713]], "Sn": [[3.016, 1.584, 1.094], [6.81, 2.508, 7.365], [1.397, 5.197, 6.448], [8.391, 9.68, 10.185], [0.031, 2.866, 2.253], [4.337, 10.714, 5.974], [8.93, 7.515, 1.626], [4.847, 3.381, 9.951], [1.201, 6.518, 2.466], [7.564, 3.954, 1.723], [8.413, 2.09, 10.171], [1.96, 9.969, 4.086], [5.295, 10.637, 9.575], [2.864, 8.538, 7.704], [4.703, 5.541, 7.3], [10.291, 5.386, 10.61], [1.109, 1.873, 6.509], [1.15, 2.984, 9.549], [9.584, 0.281, 4.623], [2.729, 9.037, 0.905], [9.836, 5.337, 4.453]], "W": [[8.555, 5.824, 7.325], [7.526, 8.844, 6.683], [6.353, 1.687, 4.249], [3.019, 3.805, 4.107], [5.863, 7.78, 0.811], [6.318, 6.534, 4.235]]}}, "run_times": ["r²SCAN response to a field in our DFT code, 4 runs (97 to 102 atoms): 28 to 31 s each on one H100."]}